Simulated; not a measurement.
{"formula": "Fe6CoPd12", "space_group": "R-3", "property": "magnetic ground state among collinear orders", "method": {"name": "r²SCAN", "program": "dft", "known_error": "On metals of V to Ni other than oxides and halides in our tests, it told rightly whether a magnet has a net moment or is an antiferromagnet in 82 of 96, made strong magnets' net moments 14% too large on average, and gave moments to 13 of 22 that have no magnetic order. Its competing phases and elements may have used any of our builds. Put on one zero, their energies agreed within 0.13 meV per atom in nine of ten, but about one magnetic run in fifty ended in another state."}, "notes": ["The moments are spins alone, and a site's is that within a sphere whose radius is about 0.4 of its atom's shortest bond.", "A label such as Pd1 counts that element's sites, in the structure's order.", "Moments that are too large can reverse the polarisation's sign, as they do in iron.", "r²SCAN puts the magnetic metals Cr, Fe and Co too low in energy beside many of their compounds, so one that has been made can seem unstable, most of all where that element is among its competing phases.", "In our tests r²SCAN made most magnetic metals' net moments too large, a few by over half. A weak moment can be several times too large, and even a large one may not be real."], "caution": "Some of these results are doubtful; see the notes after them.", "values": {"magnetic_order": "ferromagnetic", "kind_of_order_is_decided_in_this_method": true, "net_moment_μB_per_formula_unit": 25.3, "magnetisation_T": 1.1, "site_moments_μB": {"Fe": 3.35, "Co": 2.25, "Pd1": 0.32, "Pd2": 0.33}, "spin_polarisation_at_fermi_level_percent": -57, "list_of_orders": [{"order": "parallel spins", "energy_meV_per_magnetic_atom": 0}, {"order": "Co opposed to Fe (spins opposed in none of the Fe–Fe pairs at 2.69 Å, none at 2.82 Å and all of the Co–Fe pairs at 3.84 Å)", "energy_meV_per_magnetic_atom": 41}, {"order": "spins opposed in 1/3 of the Fe–Fe pairs at 2.69 Å, none at 2.82 Å and 2/3 of the Co–Fe pairs at 3.84 Å", "energy_meV_per_magnetic_atom": 98}, {"order": "spins opposed in all of the Fe–Fe pairs at 2.69 Å, all at 2.82 Å and half of the Co–Fe pairs at 3.84 Å", "energy_meV_per_magnetic_atom": 147}]}, "structure": {"cell": {"a": 11.828, "c": 6.626}, "sites": [["Fe", "18f", 0.0296, 0.2775, 0.3365], ["Co", "3a", 0, 0, 0], ["Pd", "18f", 0.0094, 0.1397, 0.6648], ["Pd", "18f", 0.0674, 0.5585, 0.6717]], "relaxed_in": "r²SCAN", "starting_structure": "a calculated one from the Alexandria database"}, "ground_state": {"method": "r²SCAN", "program": "dft", "energy_above_hull_meV_per_atom": 62}, "notes_on_the_results": {"notes": ["By their coarse meshes of k-points, the list's energies can be several meV off.", "The polarisation is averaged over about 0.1 eV, and is negative since it favours the minority spin.", "This is the lowest state found from 12 collinear starts. The list's distances and energies, per Fe or Co atom, are from rougher runs with fewer k-points, on the structure relaxed from parallel spins. With the two compared states relaxed and with the full k-points, the best other state lies 42 meV per Fe or Co atom higher. The list leaves out further states, from +110 up."]}}